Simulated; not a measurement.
{"material": "amorphous SiO₂/largely crystalline HfO₂ with an oxide layer of 50% Ce and 50% Sr", "family": "dipole layers between amorphous silica and largely crystalline hafnia", "design": {"dopant": "Sr", "codopant": "Ce", "share": 50}, "added_cations_1e14_per_cm2": {"Ce": 3.63, "Sr": 3.63}, "method": "Learned potentials made this structure. NEP89 quenched the two films, and PET-MAD relaxed them, and then, with every mass set to 25 u, melted the middle of the stack at 5000 K, held it at 3200 K for 4.5 ps, cooled it to 1400 K in 9 ps and then to 100 K, and relaxed it. r²SCAN at 500 eV (PAW, Γ point, dipole correction) then relaxed it for up to 12 steps, towards 0.12 eV/Å. Atoms tagged 0 stayed where the potentials put them, and those tagged 2 moved as one body. The undoped stacks' and crystalline oxides' values were calculated beforehand in the DFT code, with the same PAW files. A threshold shift is the vacuum step of a blank, which is the same stack with a layer of HfO₂, less this stack's.", "check_against_measurements": "This method missed its check: for six elements, differences between mean shifts were 0.32 V off, where 0.25 was allowed and predicting no change gives 0.44. That supports a large change's direction, and not its size. The other quantities are unchecked. No measured shift was compared for Ce. Measured with Sr alone, in other stacks: the most negative of five caps of unknown dose (Kirsch et al., Applied Physics Letters, 2008), whose shifts were 0.25 to 0.6 V in size (Sivasubramani et al., VLSI Symposium 2007).", "limits": "There is no silicon channel, gate metal or fixed charge, and the layer was put at the interface by hand. The potentials have no explicit long-range electrostatics. PET-MAD's energies favour large dipoles more than r²SCAN's do, so it probably exaggerates differences between layers. The slab's free faces can set its gap. The melt's height is fixed by an assumed volume for each oxide, which the added thickness mostly repeats.", "note": "This is one small glass. Its step scatters from glass to glass by 0.6 to 1.2 V, depending on the layer, so only the mean of many is a prediction. A state's shares are as the DFT code divides it among the atoms, and another division would give other shares.", "zero_of_the_shifts": "The blank only adds HfO₂ to HfO₂, which should shift nothing, yet its vacuum step lies 0.26 ± 0.05 V from that of the stack with no layer, for an unknown cause. So the zero of these shifts is unsure by about that much, and those from the blank were mostly more negative than the measured ones.", "threshold_shift_of_all_cells_V": {"mean": -0.709, "standard_error": 0.071, "cells": 123, "mean_from_the_stack_with_no_layer": -0.44}, "r2SCAN": {"vacuum_step_hafnia_less_silica_eV": -0.716, "slab_gap_eV": 1.329, "highest_filled_state_shares": {"Si": 0.0, "O": 0.95, "Hf": 0.05, "Ce": 0.0, "Sr": 0.0}, "lowest_empty_state_shares": {"Si": 0.0, "O": 0.03, "Hf": 0.0, "Ce": 0.96, "Sr": 0.0}, "threshold_shift_V": -1.367, "largest_force_left_eV_per_angstrom": 0.085, "dopants": {"Ce": {"effective_coordination_number": 4.76, "oxygen_bond_angstrom": 2.213, "share_of_its_oxygens_on_Si": 0.67, "share_of_its_oxygens_on_Hf": 0.38}, "Sr": {"effective_coordination_number": 5.49, "oxygen_bond_angstrom": 2.558, "share_of_its_oxygens_on_Si": 0.52, "share_of_its_oxygens_on_Hf": 0.43}}, "Si_O_Si_bridges": 39, "oxygens_on_one_Si": 18, "O_O_bonds": 0}, "structure_from_the_learned_potentials": {"cell_angstrom": [10.5, 10.5, 29.0], "elements": "Si Si Si O O Si O Si O O O O O Si O Si O Si O O O Si O O Si O O O O O Si Si Si O Si Si O Si O O O O Si O Si O O O O O Si Si O O O Si Si O O O Si O O Si O O O O O O O O Hf O O O Hf O O O O O O O O O O O Hf Hf O O O O Hf O Hf Hf Hf Hf Hf O O O O Hf O Hf O Hf Hf O O O O Hf O O Hf O Hf Hf Hf O O Hf Hf O Hf Hf O O O O Hf O O O O O O O O O O O O O Ce Sr O Sr O O O O Sr Ce Sr Ce O O Ce O", "tags": "10000010011110101010001000001111110011000001101000111111111011110110100012221221221222211111122111212121121212221121112221122111221221211122122111111111111111111111", "positions_angstrom": [[4.401, 6.603, 11.886], [4.351, 6.326, 8.71], [2.448, 8.462, 7.862], [2.838, 4.144, 6.022], [7.627, 9.33, 5.164], [5.653, 1.527, 7.611], [5.044, 0.858, 8.928], [7.677, 0.293, 5.858], [6.146, 0.677, 6.292], [5.431, 5.392, 12.343], [9.159, 5.765, 12.033], [3.977, 6.378, 10.306], [3.184, 6.459, 12.928], [7.079, 5.138, 5.964], [0.544, 6.255, 9.97], [1.261, 4.443, 6.271], [1.598, 3.906, 10.367], [0.442, 7.311, 6.212], [3.94, 10.114, 10.903], [1.574, 8.473, 6.478], [0.241, 3.421, 5.47], [9.214, 2.897, 5.787], [7.346, 4.407, 13.685], [8.537, 1.519, 5.128], [8.112, 7.9, 5.794], [5.745, 7.101, 8.552], [7.882, 7.853, 7.415], [10.353, 6.924, 7.663], [9.537, 4.223, 9.783], [8.961, 0.893, 9.579], [0.064, 7.619, 9.156], [8.827, 10.008, 10.48], [6.46, 3.349, 16.806], [7.267, 4.139, 11.012], [7.291, 6.694, 8.404], [4.309, 4.074, 6.7], [5.292, 7.933, 12.198], [8.53, 5.121, 10.715], [3.362, 9.729, 8.21], [4.557, 2.524, 7.012], [8.149, 4.062, 5.402], [8.451, 0.153, 7.276], [8.473, 1.536, 8.145], [9.451, 8.642, 9.755], [3.644, 0.251, 9.46], [7.405, 5.312, 7.556], [1.408, 8.501, 9.1], [3.285, 7.091, 7.776], [7.002, 2.208, 8.214], [9.685, 7.836, 5.36], [1.841, 8.097, 16.329], [6.434, 4.102, 12.396], [7.996, 6.402, 9.81], [4.042, 1.216, 16.81], [8.808, 2.076, 12.78], [10.108, 1.125, 12.561], [2.013, 2.393, 10.872], [7.325, 9.8, 11.054], [3.61, 3.633, 14.329], [4.376, 4.826, 8.135], [4.11, 2.514, 13.281], [6.564, 2.592, 18.248], [3.167, 2.635, 11.948], [0.54, 4.688, 9.409], [0.984, 4.418, 7.891], [2.5, 1.424, 9.658], [3.484, 7.994, 16.408], [9.368, 2.627, 7.384], [1.261, 9.504, 15.806], [7.318, 6.586, 5.23], [1.026, 5.926, 5.634], [5.529, 4.662, 5.774], [0.82, 9.815, 19.487], [3.798, 6.348, 22.05], [6.285, 1.101, 23.809], [3.798, 9.847, 22.052], [7.395, 3.141, 19.954], [6.328, 6.348, 21.852], [1.08, 6.344, 21.873], [7.738, 5.046, 19.572], [6.284, 4.599, 23.806], [3.486, 1.094, 23.87], [4.965, 0.908, 20.198], [8.725, 8.095, 23.872], [1.04, 4.594, 23.829], [6.285, 8.104, 23.802], [9.055, 2.841, 22.058], [4.155, 1.001, 13.859], [6.342, 9.794, 19.646], [3.712, 8.019, 18.517], [5.008, 8.132, 20.248], [0.23, 4.592, 20.215], [1.319, 6.835, 15.436], [6.327, 9.854, 21.848], [2.337, 6.345, 23.453], [8.807, 8.022, 15.221], [0.764, 6.403, 19.562], [0.762, 5.059, 16.504], [10.172, 1.092, 22.353], [5.707, 0.305, 16.062], [7.578, 9.846, 23.437], [2.738, 5.123, 16.879], [1.082, 9.846, 21.872], [5.192, 4.61, 20.175], [10.224, 6.055, 17.847], [2.337, 2.843, 23.452], [1.562, 8.027, 17.989], [10.17, 4.592, 22.355], [7.395, 8.08, 19.215], [7.578, 6.345, 23.44], [2.337, 9.845, 23.453], [9.054, 9.843, 22.056], [10.455, 8.09, 20.23], [0.809, 3.35, 17.487], [6.33, 2.844, 21.85], [0.784, 2.767, 19.4], [2.981, 2.964, 19.188], [9.276, 1.496, 16.287], [7.578, 2.842, 23.439], [3.485, 8.095, 23.869], [4.916, 4.597, 22.333], [3.906, 4.652, 18.566], [6.375, 6.462, 19.827], [1.082, 2.839, 21.87], [3.8, 2.846, 22.054], [8.751, 0.972, 18.231], [3.594, 0.926, 18.733], [5.911, 6.534, 15.217], [4.915, 8.099, 22.331], [4.917, 1.097, 22.333], [5.088, 4.18, 16.901], [1.041, 8.096, 23.83], [8.724, 4.592, 23.87], [2.77, 6.213, 19.357], [10.171, 8.095, 22.355], [5.149, 6.486, 18.205], [10.421, 1.001, 20.215], [9.884, 9.866, 17.997], [1.041, 1.096, 23.83], [8.727, 1.091, 23.871], [0.125, 0.825, 14.064], [9.055, 6.344, 22.06], [3.484, 4.596, 23.868], [4.98, 9.698, 18.058], [6.477, 2.151, 15.672], [2.831, 9.62, 19.503], [0.054, 4.274, 14.788], [0.719, 1.874, 11.657], [9.551, 9.827, 15.586], [1.89, 1.593, 15.747], [6.315, 9.877, 14.374], [7.425, 7.077, 13.356], [9.763, 10.224, 11.806], [9.164, 2.802, 19.038], [5.616, 2.716, 12.601], [7.771, 4.237, 16.465], [7.858, 6.668, 17.04], [4.141, 5.781, 15.184], [0.956, 5.533, 12.805], [5.545, 10.138, 12.345], [7.302, 10.407, 17.222], [1.582, 0.978, 18.362], [8.718, 3.03, 14.725], [7.619, 0.835, 19.893]]}, "structure_after_r2SCAN": {"cell_angstrom": [10.5, 10.5, 29.0], "elements": "Si Si Si O O Si O Si O O O O O Si O Si O Si O O O Si O O Si O O O O O Si Si Si O Si Si O Si O O O O Si O Si O O O O O Si Si O O O Si Si O O O Si O O Si O O O O O O O O Hf O O O Hf O O O O O O O O O O O Hf Hf O O O O Hf O Hf Hf Hf Hf Hf O O O O Hf O Hf O Hf Hf O O O O Hf O O Hf O Hf Hf Hf O O Hf Hf O Hf Hf O O O O Hf O O O O O O O O O O O O O Ce Sr O Sr O O O O Sr Ce Sr Ce O O Ce O", "tags": "10000010011110101010001000001111110011000001101000111111111011110110100012221221221222211111122111212121121212221121112221122111221221211122122111111111111111111111", "positions_angstrom": [[4.456, 6.45, 11.831], [4.351, 6.326, 8.71], [2.448, 8.462, 7.862], [2.838, 4.144, 6.022], [7.627, 9.33, 5.164], [5.653, 1.527, 7.611], [5.099, 0.809, 8.925], [7.677, 0.293, 5.858], [6.146, 0.677, 6.292], [5.554, 5.276, 12.261], [9.14, 5.659, 11.993], [3.952, 6.278, 10.284], [3.31, 6.26, 12.925], [7.079, 5.138, 5.964], [0.544, 6.262, 9.976], [1.261, 4.443, 6.271], [1.612, 3.934, 10.336], [0.442, 7.311, 6.212], [3.844, 10.12, 10.849], [1.574, 8.473, 6.478], [0.241, 3.421, 5.47], [9.214, 2.897, 5.787], [7.346, 4.014, 13.59], [8.537, 1.519, 5.128], [8.112, 7.9, 5.794], [5.745, 7.101, 8.552], [7.882, 7.853, 7.415], [10.353, 6.924, 7.663], [9.55, 4.216, 9.695], [8.942, 0.855, 9.572], [0.081, 7.607, 9.136], [8.835, 9.934, 10.413], [6.705, 2.952, 16.566], [7.317, 4.011, 10.875], [7.291, 6.694, 8.404], [4.309, 4.074, 6.7], [5.285, 7.825, 12.039], [8.533, 5.058, 10.649], [3.362, 9.729, 8.21], [4.557, 2.524, 7.012], [8.149, 4.062, 5.402], [8.451, 0.153, 7.276], [8.473, 1.536, 8.145], [9.418, 8.596, 9.642], [3.653, 0.278, 9.405], [7.405, 5.312, 7.556], [1.419, 8.492, 9.108], [3.285, 7.091, 7.776], [7.002, 2.208, 8.214], [9.685, 7.836, 5.36], [2.177, 7.797, 15.989], [6.489, 3.917, 12.252], [7.968, 6.378, 9.822], [4.373, 0.863, 16.538], [8.912, 1.792, 12.641], [10.269, 0.95, 12.352], [2.01, 2.393, 10.708], [7.364, 9.667, 11.013], [3.813, 3.4, 14.202], [4.376, 4.826, 8.135], [4.159, 2.368, 13.039], [6.782, 2.207, 18.003], [3.073, 2.581, 11.867], [0.55, 4.707, 9.396], [0.984, 4.418, 7.891], [2.586, 1.519, 9.466], [3.802, 7.594, 16.049], [9.368, 2.627, 7.384], [1.732, 9.243, 15.421], [7.318, 6.586, 5.23], [1.026, 5.926, 5.634], [5.529, 4.662, 5.774], [1.162, 9.377, 19.119], [4.108, 5.927, 21.691], [6.595, 0.68, 23.45], [4.108, 9.426, 21.692], [7.735, 2.708, 19.65], [6.638, 5.927, 21.493], [1.391, 5.923, 21.514], [8.046, 4.623, 19.298], [6.594, 4.178, 23.447], [3.796, 0.673, 23.511], [5.285, 0.493, 19.847], [9.035, 7.675, 23.513], [1.35, 4.173, 23.47], [6.595, 7.683, 23.443], [9.365, 2.42, 21.698], [4.17, 0.83, 13.542], [6.676, 9.404, 19.281], [4.022, 7.623, 18.192], [5.32, 7.723, 19.881], [0.533, 4.169, 19.869], [1.457, 6.601, 15.164], [6.637, 9.434, 21.489], [2.647, 5.924, 23.094], [9.118, 7.849, 14.796], [1.062, 5.983, 19.276], [1.083, 4.739, 16.189], [10.482, 0.672, 21.993], [6.025, -0.109, 15.948], [7.888, 9.425, 23.078], [3.046, 4.869, 16.552], [1.392, 9.425, 21.512], [5.447, 4.239, 19.827], [10.548, 5.686, 17.543], [2.647, 2.422, 23.093], [1.898, 7.735, 17.636], [10.48, 4.172, 21.996], [7.701, 7.655, 18.873], [7.888, 5.924, 23.08], [2.647, 9.424, 23.094], [9.364, 9.423, 21.696], [10.758, 7.688, 19.874], [1.137, 3.003, 17.126], [6.64, 2.423, 21.49], [1.08, 2.363, 19.041], [3.259, 2.576, 18.862], [9.474, 1.053, 16.007], [7.888, 2.421, 23.079], [3.795, 7.674, 23.51], [5.226, 4.176, 21.974], [4.171, 4.272, 18.252], [6.675, 6.035, 19.467], [1.392, 2.418, 21.511], [4.11, 2.425, 21.694], [9.128, 0.525, 17.988], [3.883, 0.544, 18.437], [6.329, 6.354, 15.002], [5.225, 7.678, 21.972], [5.228, 0.676, 21.973], [5.334, 3.781, 16.594], [1.351, 7.675, 23.47], [9.034, 4.171, 23.511], [3.048, 5.84, 19.03], [10.481, 7.674, 21.996], [5.421, 6.08, 17.84], [10.696, 0.559, 19.814], [10.246, 9.425, 17.57], [1.352, 0.676, 23.47], [9.038, 0.671, 23.512], [0.478, 0.712, 13.778], [9.365, 5.924, 21.701], [3.794, 4.176, 23.508], [5.242, 9.291, 17.712], [6.779, 1.742, 15.456], [3.153, 9.234, 19.206], [0.202, 4.1, 14.513], [0.686, 1.716, 11.278], [10.051, 9.559, 15.237], [2.285, 1.342, 15.444], [6.365, 9.542, 14.182], [7.511, 7.212, 13.062], [9.855, 10.015, 11.701], [9.482, 2.402, 18.652], [5.597, 2.558, 12.256], [7.999, 3.888, 16.268], [8.267, 6.409, 16.684], [4.571, 5.495, 14.988], [0.951, 5.743, 12.785], [5.503, 10.024, 12.217], [7.558, 9.985, 17.166], [1.88, 0.588, 18.013], [8.915, 2.779, 14.539], [7.955, 0.452, 19.628]]}, "run_times": ["melt and quench of 2 cells with the learned potential PET-MAD, 64 runs (164 atoms): 2,319 to 6,924 s each on 4 vCPUs (AMD EPYC, Intel Xeon).", "r²SCAN relaxation, 128 runs (164 atoms): 512 to 8,379 s each on 16 vCPUs (AMD EPYC, Intel Xeon).", "HSE06 single point, 4 runs (164 atoms): 915 to 1,430 s each on 16 vCPUs (Intel Xeon)."]}